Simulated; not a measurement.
{"formula": "Na2ZnCl4", "space_group": "Pnma", "property": "elastic stiffness", "method": {"name": "r²SCAN, from the stresses under strains of about 1% with the atoms relaxed, at 0 K", "program": "our DFT code", "known_error": "In our tests of r²SCAN on semiconductors and insulators without moments, the bulk modulus was typically 6% from the measured one (167 crystals), and the shear modulus 4%, mostly too high (57)."}, "notes": ["The constants are the independent ones, in Voigt's notation, with x along a and y in the plane of a and b.", "The first three moduli are a polycrystal's, as Hill's means of Reuss's and Voigt's bounds, and they give the sound speeds and the Debye temperature. The hydrostatic bulk modulus is a single crystal's, in the limit of zero pressure. The minimum conductivity is Cahill's estimate of what vibrations alone would carry in the same solid fully disordered, at high temperature, and isn't the crystal's.", "An elastically stable crystal can still have unstable vibrations.", "The remaining notes are on the crystal's structure and ground state.", "The gap of a halide in r²SCAN is typically 25 to 35% too narrow, by our tests."], "caution": "The crystal's structure or ground state is in some doubt; see the notes after the results.", "values": {"bulk_modulus_GPa": 19.4, "shear_modulus_GPa": 8.6, "young_modulus_GPa": 22.6, "poisson_ratio": 0.31, "elastically_stable": true, "elastic_constants_GPa": {"C11": 25.3, "C12": 13.4, "C13": 14.4, "C22": 26.7, "C23": 14.8, "C33": 41.8, "C44": 9.7, "C55": 9.8, "C66": 7.6}, "density_g_per_cm3": 2.4, "hydrostatic_bulk_modulus_GPa": 18.9, "bulk_modulus_bounds_GPa": [18.9, 19.9], "shear_modulus_bounds_GPa": [8.4, 8.8], "universal_anisotropy_index": 0.28, "bulk_over_shear_modulus": 2.24, "young_moduli_along_x_y_z_GPa": [17.1, 18.1, 31.0], "linear_compressibilities_along_x_y_z_per_TPa": [23.7, 20.9, 8.35], "longitudinal_sound_speed_km_per_s": 3.59, "transverse_sound_speed_km_per_s": 1.9, "mean_sound_speed_km_per_s": 2.12, "debye_temperature_K": 216, "minimum_lattice_thermal_conductivity_W_per_m_K": 0.48}, "structure": {"cell": {"a": 13.672, "b": 8.025, "c": 6.385}, "sites": [["Na", "4a", 0, 0, 0], ["Na", "4c", 0.23, 0.25, 0.4912], ["Zn", "4c", 0.4085, 0.25, 0.9116], ["Cl", "4c", 0.0623, 0.25, 0.7322], ["Cl", "4c", 0.4085, 0.25, 0.2626], ["Cl", "8d", 0.1656, 0.5255, 0.2595]], "relaxed_in": "r²SCAN", "starting_structure": "a calculated one from the Materials Project"}, "ground_state": {"method": "r²SCAN", "program": "our DFT code", "energy_above_hull_meV_per_atom": 0, "magnetic_order": "none"}, "notes_on_the_results": {"notes": ["The remaining notes are on the crystal's structure and ground state.", "Only estimates put some other structures of this formula higher, so one may still be lower. They rest partly on a stored DFT result in ABINIT's r²SCAN, shifted by a fit to the scale of our DFT code's r²SCAN, and partly on structures that a learned potential relaxed, and DFT didn't."]}, "run_times": {"this_property": ["Our DFT code, r²SCAN relaxation in a fixed cell for the elastic constants, 7 runs (28 atoms, 36 k-points): from 13 s (2 steps) to 26 s (4 steps) on 16 vCPUs (AMD EPYC), summing to 2.5 min."]}}